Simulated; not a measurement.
{"material": "amorphous Si₀.₆Al₀.₄O₁.₅₄N₀.₁₇ on 4H-SiC", "family": "amorphous insulators on GaN and silicon carbide", "design": {"channel": "4H-SiC", "host": "Si", "guest": "Al", "share": 0.4, "nitrogen": 0.1}, "what": "band alignment of amorphous Si₀.₆Al₀.₄O₁.₅₄N₀.₁₇ on 4H-SiC(0001)", "method": "The line-up is the mean of 10 stacks in r²SCAN, and the insulator's edges are the median of 6 vibrating cells in dielectric-dependent PBE0. All were quenched with the learned potential PET-MAD. The channel's edges are HSE06's, with spin–orbit coupling. The code is our DFT code, but for the channel's lattice and spin–orbit shift and the permittivity, which are VASP's. The interfaces are abrupt, with no interlayer. A stack has a gap if r²SCAN gives it over 0.3 eV at its one k-point. The others are averaged in, and the barriers are unsound if they are the majority. The optical permittivity is from r²SCAN in VASP.", "check_against_measurements": {"summary": "Barriers for holes were compared with 18 photoemission values from three groups, mostly of simple oxides on GaN. A change of insulator within one group's values was 0.63 eV off, against 1.03 eV for predicting no change, but among the metal oxides alone it was hardly better than predicting no change. Barriers for electrons failed the same check (1.6 eV off, no better than no change), and oxynitrides, the interface's own dipole and the other properties are unchecked.", "properties": {"barrier for holes": {"bar": "missed, with an error in a change of 0.63 eV, where 0.5 was allowed and predicting no change gives 1.03", "least_change_taken_as_resolved": "0.65 eV"}}, "failed": {"barrier for electrons": "an error in a change of 1.63 eV, against a bar of 0.50 and 1.60 for predicting no change"}}, "known_limit": "Against 12 measured cases on GaN and SiC, ten of this method's conduction edges were within about 0.8 eV, as often high as low. MgO's was about 3 eV too low, and that of an oxide of Al and Ti 1.5 eV too high. So a change in the barrier for electrons between insulators was no better than predicting none.", "caveats": ["By our own rule, a cell is partly crystallised if its cations' strongest Bragg peak is over half a perfect crystal's. Glassy ones have 0.15 to 0.4 of it, and some lie between.", "The hybrid's gaps of these glasses can miss those of real films by about 2 eV either way. Silica's is 9.9 eV against a measured 8.9 (Afanas'ev and Stesmans, 2000), and MgO's barriers on GaN are 2.3 eV for holes and 0.1 for electrons, against a measured 1.2 and 2.8 (Supardan and colleagues, 2019)."], "against_photoemission": "This very pair wasn't compared. In the check's SiO₂ on 4H-SiC, the insulator's conduction edge over the channel's valence edge is 0.13 eV above one group's measured value, and the barrier for holes is 0.88 eV above one group's measured value. Nitrogen moves the valence edge, and this design may miss by another amount.", "percent_of_stacks_with_a_gap": 100.0, "channel_gap_ev": 3.137, "values": {"electron_barrier_ev": 2.102, "hole_barrier_ev": 2.618, "insulator_gap_ev": 7.857, "density_g_cm3": 2.423, "optical_permittivity": 2.402}, "standard_errors_of_sampling": {"electron_barrier_ev": 0.256, "hole_barrier_ev": 0.266, "insulator_gap_ev": 0.152, "density_g_cm3": 0.031, "optical_permittivity": 0.023}, "partly_crystallised_but_counted_with_the_rest": {"stacks": "0 of 10", "cells_of_the_glass": "0 of 6"}, "definitions": "The barrier for holes is the channel's valence edge less the insulator's, and that for electrons is the insulator's conduction edge less the channel's. By our own rule, the glass's valence edge passes over one filled level for every 20 anions, which in oxides usually puts it 0.2 to 0.7 eV under the highest, and with nitrogen can put it further. Its conduction edge passes over up to as many empty levels that are spread over fewer than ten atoms.", "run_times": ["r²SCAN and HSE06 on the channel's crystal in our DFT code (8 atoms): 8 s on 16 vCPUs (Intel Xeon).", "melt, quench and vibrations of the glass with PET-MAD, 6 runs (122 atoms): 3,260 to 3,949 s each on 4 vCPUs (AMD EPYC).", "r²SCAN relaxation of the glass in our DFT code, 6 runs (122 atoms): 110 to 464 s each on 16 vCPUs (AMD EPYC, Intel Xeon).", "levels of the glass in our DFT code, once with HSE06 and twice with dielectric-dependent PBE0, 6 runs (122 atoms): 209 to 330 s each on 16 vCPUs (AMD EPYC, Intel Xeon).", "melt and quench of the insulator on the channel with PET-MAD, 10 runs (288 atoms): 616 to 1,134 s each on 16 vCPUs (Intel Xeon).", "r²SCAN relaxation of the stack in our DFT code, 10 runs (384 atoms): 142 to 555 s each on 16 vCPUs (AMD EPYC, Intel Xeon)."]}